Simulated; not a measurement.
{"formula": "YZr2", "space_group": "Cmcm", "property": "Bader charges", "method": {"name": "r²SCAN, with Bader's analysis of the density", "program": "our DFT code", "known_error": "In our tests on over 100 crystals, our DFT code's and VASP's mean charges of an element differed by 0.01 e in the median, and by about 0.3 e at most, in perchlorates, where our DFT code's match a calculation with all the electrons."}, "notes": ["Sites are numbered by element in the order of the structure's list, and are given only where an element's atoms differ by 0.05 e or more.", "A Bader charge is not an oxidation state: in a salt it's usually smaller, and in an alloy it also counts how the atoms share the space.", "Our own script averages the atoms' charges, and gives any maximum of the density on a bond between two like atoms of a non-metal or metalloid to those atoms.", "Electrons between the atoms, as in an electride, count as an atom's unless the density has a maximum there."], "values": {"mean_charges_e": {"Y": 0.94, "Zr": -0.47}, "charges_of_unlike_sites_e": {"Zr1": -0.99, "Zr2": 0.05}, "mean_basin_volumes_Å3": {"Y": 21.1, "Zr": 28.8}}, "structure": {"cell": {"a": 3.337, "b": 17.835, "c": 5.285}, "sites": [["Y", "4c", 0, 0.0579, 0.25], ["Zr", "4c", 0, 0.3745, 0.25], ["Zr", "4c", 0, 0.7248, 0.25]], "relaxed_in": "r²SCAN", "starting_structure": "a calculated one from the Open Quantum Materials Database"}, "ground_state": {"method": "r²SCAN", "program": "our DFT code", "energy_above_hull_meV_per_atom": 74, "magnetic_order": "none"}, "run_times": {"this_property": ["Our DFT code, r²SCAN single point with Bader charges (6 atoms, 560 k-points): 30 s on 4 vCPUs (AMD EPYC)."]}}